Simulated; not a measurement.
{"formula": "LaIr2Zn2B", "space_group": "P4/mmm", "property": "orbital make-up of the electronic states", "method": {"name": "r²SCAN, with Löwdin's projections of the states", "program": "our DFT code", "known_error": "In our tests on 61 crystals, our DFT code and VASP agreed within 0.05 eV on a centre and 1 point on a share nine times in ten, but another choice of orbitals often changes a share by 10 to 60% of itself, and typically moves a centre by 0.1 eV, or by 0.3 for an early metal's d and 0.7 for a metal's p."}, "notes": ["Our DFT code projects the states on free atoms' orbitals, made orthogonal by Löwdin's method, and our own script averages over energy, so counts and shares are approximate.", "A shell's centre is the mean energy of the middle 80% of its filled states, over all its element's atoms, and its marks are the means around their 10% and 90% points. Its count includes its share of the bonds, so a formally empty shell has one too.", "In our tests against measurement (in arXiv:1505.05245 and arXiv:2007.11150), r²SCAN put the d states of Zn and Cd 1.6 to 3.2 eV too high.", "Energies are from the Fermi level, and states are counted down to −12 eV, or −17 for La 5d, Zn 3d and B 2p. A shell may have gaps between its marks, so its centre is a mean and needn't be a level. Weight in a distant band can pull a mark far out, and the centre too.", "Densities of states are of both spins, and are converged to about 5%, except beside narrow peaks and in dips. Those at the Fermi level are averaged over about 0.1 eV, so beside a steep edge they take in its tail.", "The rest of the states lies in shells that aren't named, such as most elements' outer s, or in no orbital, as between the atoms. Most metals' empty p shells aren't projected on, so their neighbours' counts and shares take in part of that weight.", "The d shell of La is wide enough to take in part of the neighbours' states, so its weight in the filled states and at the Fermi level can be too high.", "The f shell of La is empty in the free atom, so its count is mixed in from other states, and its weight in the filled states and at the Fermi level depends much on the projection.", "These states are calculated without spin–orbit coupling, which would split Ir 5d."], "values": {"filled_shells": {"La 5d": {"electrons_per_atom": 2.4, "centre_eV": -2.76, "lower_mark_eV": -6.8, "upper_mark_eV": -0.4}, "La 4f": {"electrons_per_atom": 0.2, "centre_eV": -1.95, "lower_mark_eV": -5.8, "upper_mark_eV": -0.3}, "Ir 5d": {"electrons_per_atom": 8.1, "centre_eV": -3.47, "lower_mark_eV": -6.6, "upper_mark_eV": -1.6}, "Zn 3d": {"electrons_per_atom": 9.9, "centre_eV": -7.38, "lower_mark_eV": -7.7, "upper_mark_eV": -6.8}, "B 2p": {"electrons_per_atom": 2.5, "centre_eV": -4.62, "lower_mark_eV": -7.6, "upper_mark_eV": -1.6}}, "states_at_the_fermi_level_per_eV_per_atom": 0.19, "mean_states_per_eV_per_atom_in_ranges_from_the_fermi_level": {"−1.5 to 0 eV": 0.34, "−0.3 to 0 eV": 0.28, "0 to 0.3 eV": 0.16, "0 to 1.5 eV": 0.57}, "shares_at_the_fermi_level_percent": {"La 5d": 35, "Ir 5d": 26, "La 4f": 4, "B 2p": 4, "Zn 3d": 1, "the rest": 29}, "states_at_the_fermi_level_per_eV_per_atom_of_its_element": {"La 5d": 0.41, "La 4f": 0.049, "Ir 5d": 0.15, "Zn 3d": 0.008, "B 2p": 0.041}}, "structure": {"cell": {"a": 4.146, "c": 5.736}, "sites": [["La", "1a", 0, 0, 0], ["Ir", "2e", 0, 0.5, 0.5], ["Zn", "2h", 0.5, 0.5, 0.2209], ["B", "1b", 0, 0, 0.5]], "relaxed_in": "r²SCAN", "starting_structure": "a calculated one from the Alexandria database"}, "ground_state": {"method": "r²SCAN", "program": "our DFT code", "energy_above_hull_meV_per_atom": 23, "magnetic_order": "none"}, "notes_on_the_results": {"notes": ["Within 1.5 eV of the Fermi level the density of states, per eV and atom and averaged over about 0.1 eV, is highest (1.05) at +1.05 eV. Within 1.5 eV of the Fermi level it is lowest (0.15) at +0.20 eV."]}, "run_times": {"this_property": ["Our DFT code, r²SCAN single point with density of states (6 atoms, 486 k-points, 3,072-point k-mesh for the density of states): 26 s on 4 vCPUs (AMD EPYC)."]}}